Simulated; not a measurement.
{"fragment": "CHCH2OH", "formula": "C2H4O", "face": "Co(0001)", "about": "Part of a network of reactions for the thermal atomic layer deposition of Co on itself. The slab was cut from the crystal at rev-vdW-DF2's lattice (a = 2.478, c = 4.003 Å), and is 6.0 Å thick, with its lowest 50% of atoms held. It's a magnet in rev-vdW-DF2, with up to 1.7 μB on an atom, and the learned potentials that proposed its structures take no spin. In rev-vdW-DF2's tests of this slab with Cl, CO and an adatom, a finer k-mesh than the energies' moved an energy of adsorption by up to 0.02 eV (1.2%), a wider cell (where the site was the same) by 0.01 eV (0.7%), and more held layers by 0.02 eV (0.9%), where the percentages are of those energies' mean size. r²SCAN+rVV10 makes the clean slab a stronger magnet than rev-vdW-DF2 does (1.80 μB an atom against 1.67), and can stand apart on it: counted from CH₄ and H₂, it puts a C atom 0.67 eV higher, against at most 0.13 on the pure metals without spin.", "method": "Plane-wave PAW DFT. rev-vdW-DF2 made the structures and vibrations, from starts that learned potentials proposed, and r²SCAN+rVV10, optB88-vdW and RPBE are single points on those structures. optB88-vdW is close kin to rev-vdW-DF2, so their agreement shows little, and RPBE has no dispersion, so it binds large fragments too weakly. A star marks what is adsorbed. Each fragment is alone in its cell on a clean face, where a film that grows is crowded and rough. Energies are electronic, with no zero-point energy unless they say so. The slab is Co64, with its lowest 32 atoms held, in a cell of 0.85 nm² by 22.5 Å, with a dipole correction. Its k-mesh is 2×2 shifted for structures and 3×3 shifted for energies, which are extrapolated from a Gaussian smearing of 0.2 eV. Each energy had a search for lower electronic states. rev-vdW-DF2's also tested for a magnet, and the other methods have spin only where it found one. Free molecules and solids were relaxed in rev-vdW-DF2 too, in cells and meshes of their own, and each method has one cutoff for them and the slab. Atoms count as bonded within 1.22 times the sum of their covalent radii plus 0.1 Å, and hollows of different stacking aren't told apart. Wavenumbers are with the slab held still, so by the reduced mass the stretch of a bond to one of its atoms is too low, by up to about half where that atom is much the lighter.", "search": "The learned potential PET-MAD relaxed 112 starts, which were made by docking it at random sites. It then tried 64 changes to the lowest. Another learned potential relaxed 144 more starts. DFT relaxed 3 of the proposed structures.", "known_errors": ["Against 9 binding energies of H, O and small molecules on Ru, Rh and Ir, derived from measurements, the mean absolute error was 0.33 eV (29% of the mean size) in rev-vdW-DF2, 0.49 (43%) in r²SCAN+rVV10, 0.33 (29%) in optB88-vdW and 0.29 (25%) in RPBE. In rev-vdW-DF2, all of them were too strong. RPBE's error is mostly that of NH₃ and two alkanes, which it binds too weakly or not at all. In rev-vdW-DF2, 7 differences between them of over 0.2 eV (0.61 on average) were 25% off, and 100% had the right sign. So rev-vdW-DF2 missed our pass mark (0.2 eV and 25%, with differences under 50% off and 85% right in sign). Trends between faces are barely tested. No measured case had a halogen, a precursor or a large ligand, or was on Mo or a compound.", "A random 75 early fragments were searched again, about three times as hard and from another seed. In rev-vdW-DF2 that found a state over 0.1 eV lower (3% of a mean formation energy) in 6 of them, by at most 0.8 eV. The larger ones among them had had about 50 to 65 starts on PET-MAD, where later ones have 112."], "first_starts_that_became_something_else_on_PET-MAD": {"CHCHOH* + H*": 14, "CCH2OH* + H*": 6, "CHCOH* + 2 H*": 3, "CH2CHOH*": 1}, "formation_energy_eV": {"reaction": "2 CH4(g) + H2O(g) → CHCH2OH* + 3 H2(g)", "rev-vdW-DF2": 2.04, "r²SCAN+rVV10": 2.29, "optB88-vdW": 2.07, "RPBE": 3.3, "range": "1.26 eV, 52% of their mean size (0.25 eV without RPBE)", "signs": "agree"}, "in_rev-vdW-DF2": {"bonded": "C to 3 Co; H to 1 Co; O to 1 Co", "bonds_to_the_slab_Å": {"C1–Co(s)": [1.94, 1.95, 2.08], "H2–Co(s)": [1.83], "O6–Co(s)": [2.2]}, "own_bonds_Å": {"C1–H2": 1.16, "C1–C3": 1.51, "C3–H4": 1.1, "C3–H5": 1.1, "C3–O6": 1.46, "O6–H7": 0.98}, "bader_charge_e": -0.46, "bader_charges_e": {"C1": -0.48, "H2": -0.02, "C3": 0.45, "H4": 0.05, "H5": 0.03, "O6": -1.05, "H7": 0.55}, "work_function_eV": {"clean": 5.21, "with_it": 4.4}, "d_band_centre_of_the_bonded_atoms_when_clean_eV": -1.39, "moment_of_the_cell_μB": {"clean": 106.89, "with_it": 105.57}, "largest_move_of_a_slab_atom_Å": 0.09, "wavenumbers_cm-1": "90 124 132 207 320 396 417 564 612 871 889 987 1124 1251 1285 1322 1406 2371 2913 2955 3554", "poses_and_their_eV_above_it_on_the_structures_mesh": [["C to 3 Co; H to 1 Co; O to 1 Co", 0.0], ["C to 3 Co; O to 1 Co", 0.02], ["C to 3 Co; H to 1 Co", 0.21]], "structure_Å": "C1 0.00 0.00 1.37; H2 0.94 -0.51 1.81; C3 -0.76 0.46 2.60; H4 -0.19 1.24 3.13; H5 -0.94 -0.37 3.29; O6 -2.04 1.08 2.26; H7 -2.74 0.42 2.40; Co(s) -1.09 -0.84 0.01; Co(s) 1.40 -0.80 0.06; Co(s) 0.19 1.38 0.01; Co(s) -2.32 1.36 0.09"}, "run_times": ["a search for a fragment's poses with the learned potential PET-MAD (71 atoms): 458 s on 16 vCPUs (AMD EPYC).", "relaxations with a learned potential, and not DFT (71 atoms): 22 s on one shared H100.", "rev-vdW-DF2 relaxation of a slab, 4 runs (64 to 71 atoms): 82 to 555 s each on 16 vCPUs (AMD EPYC, Intel Xeon).", "rev-vdW-DF2 single point on a slab, with a search for lower electronic states, 3 runs (64 to 71 atoms): 138 to 294 s each on 16 vCPUs (AMD EPYC, Intel Xeon).", "r²SCAN+rVV10 single point on a slab, with a search for lower electronic states, 2 runs (64 to 71 atoms): 241 to 288 s each on 16 vCPUs (AMD EPYC).", "optB88-vdW single point on a slab, with a search for lower electronic states, 2 runs (64 to 71 atoms): 277 to 396 s each on 16 vCPUs (Intel Xeon).", "RPBE single point on a slab, with a search for lower electronic states, 2 runs (64 to 71 atoms): 124 to 508 s each on 16 vCPUs (AMD EPYC, Intel Xeon).", "rev-vdW-DF2 force constants of an adsorbate by finite differences in the DFT code, 2 runs (71 atoms): 560 to 922 s each on 16 vCPUs (AMD EPYC, Intel Xeon)."]}